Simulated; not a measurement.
{"formula": "PrAlSi2", "space_group": "P-3m1", "property": "Bader charges", "method": {"name": "r²SCAN, with Bader's analysis of the density", "program": "our DFT code", "known_error": "In our tests on ten compounds of lanthanides with 4f in the core, our DFT code's charge on the lanthanide was 0.03 to 0.08 e higher than VASP's, and no other element's differed by more."}, "notes": ["Sites are numbered by element in the order of the structure's list, and are given only where an element's atoms differ by 0.05 e or more.", "A Bader charge is not an oxidation state: in a salt it's usually smaller, and in an alloy it also counts how the atoms share the space.", "Our own script averages the atoms' charges, and gives any maximum of the density on a bond between two like atoms of a non-metal or metalloid to those atoms.", "Electrons between the atoms, as in an electride, count as an atom's unless the density has a maximum there.", "The remaining notes are on the crystal's structure and ground state.", "Pr is calculated as trivalent, with its 4f electrons held in the core, so their moment and levels are left out. Its PAW file is pslibrary's, regenerated with an added f projector that was set by agreement with VASP."], "values": {"mean_charges_e": {"Pr": 1.43, "Al": 1.84, "Si": -1.64}, "charges_of_unlike_sites_e": {"Si1": -0.79, "Si2": -2.49}, "mean_basin_volumes_Å3": {"Pr": 21.4, "Al": 8.3, "Si": 27.5}}, "structure": {"cell": {"a": 4.167, "c": 11.266}, "sites": [["Pr", "2c", 0, 0, 0.1814], ["Al", "2d", "1/3", "2/3", 0.4171], ["Si", "2d", "1/3", "2/3", 0.0051], ["Si", "2d", "1/3", "2/3", 0.6431]], "relaxed_in": "r²SCAN", "starting_structure": "a calculated one from the Materials Project"}, "ground_state": {"method": "r²SCAN", "program": "our DFT code", "energy_above_hull_meV_per_atom": 27, "magnetic_order_without_4f_moments": "none"}, "run_times": {"this_property": ["Our DFT code, r²SCAN single point with Bader charges (8 atoms, 576 k-points): 22 s on 4 vCPUs (AMD EPYC)."]}}